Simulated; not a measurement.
{"formula": "Mg3(BO3)2", "space_group": "Pnnm", "property": "point defect", "of": {"defect": "Ge on B's site"}, "method": {"name": "HSE06 supercell at one k-point, with the atoms held where r²SCAN left them after a search in PBEsol, and corrected for its size", "program": "VASP 6.6.1, with our DFT code for the band gap and the permittivities, and pydefect 0.10.1 for the correction"}, "notes": ["Charges from +1 to −1 were calculated, in a supercell of 88 atoms whose images lie 10.0 Å apart. There, at one mean-value k-point, away from Γ, VASP relaxed eleven defect structures with PBEsol, and then, with r²SCAN, the best at each charge that the defect held. A relaxation stops, often at its first step in the second functional, once it is predicted to gain under 4 meV more in the first or 8 meV in the second, and that gain is counted. One that runs out of steps may have up to 50 meV left. The size correction (after Kumagai and Oba) uses a static permittivity of 7.0 to 7.4 by axis.", "Only the nearest neighbours are listed, so longer bonds may be left out.", "The remaining notes are on the crystal's structure and ground state.", "The gap in r²SCAN is typically 20 to 30% too narrow, by our tests."], "caution": "Some of these results are doubtful; see the notes after them.", "structure": {"cell": {"a": 4.499, "b": 5.39, "c": 8.411}, "sites": [["Mg", "2a", 0, 0, 0], ["Mg", "4f", 0, 0.5, 0.1867], ["B", "4g", 0.4539, 0.2555, 0], ["O", "4g", 0.2508, 0.6793, 0], ["O", "8h", 0.2019, 0.7044, 0.3609]], "relaxed_in": "r²SCAN", "starting_structure": "a measured one from the Crystallography Open Database"}, "values": {"host_band_gap_eV": 7.27, "stable_charges": [1, -1], "transition_levels": [{"charges": "+1/-1", "above_valence_band_eV": 4.71, "below_conduction_band_eV": 2.56}]}, "ground_state": {"method": "r²SCAN", "program": "our DFT code", "energy_above_hull_meV_per_atom": 0, "magnetic_order": "none"}, "notes_on_the_results": {"notes": ["VASP then ran HSE06 on three of the defect's structures and on the perfect cell, with the atoms held. Those are the states that were stable in r²SCAN or might become so, and the hybrid hasn't tested any other charge. The valence-band top is the perfect cell's highest level, moved by r²SCAN's step from its k-point to the true top, and the gap of 7.3 eV is HSE06's by our DFT code.", "As the Fermi level rises through the gap, the defect's charge goes from +1 to −1. (+1/−1) lies 4.71 eV above the valence-band top and 2.56 eV below the conduction-band bottom. It takes more than one electron at once (negative U), and there the charge 0 lies 0.30 eV higher.", "Counting from the valence-band top, the study from r²SCAN's energies, in the same gap, has (+1/−1) at 4.71 eV.", "At a charge of +1, it has 4 O at 1.72 to 1.87 Å, where B had 3 O at 1.39 Å, and lies 0.3 Å off the site. At a charge of −1, it has 3 O at 1.75 to 1.82 Å and 1 B at 1.99 Å, where B had 3 O at 1.39 Å, and lies 0.5 Å off the site.", "HSE06 often makes so wide a gap too narrow, by a few tenths of an eV or, in the widest, by over 2 eV, so levels may lie further from one edge or both than is given, and one just inside the true gap may be missed."], "on_the_method": {"known_error": "Twenty donors' levels were 0.13 eV from measured ones on average, but the eight deeper than 0.1 eV were 0.3 off and the worst 1.2."}}, "run_times": {"this_property": ["Our DFT code, r²SCAN single point (22 atoms, 48 k-points): 7 s on 4 vCPUs (AMD EPYC).", "Our DFT code, HSE06 single point with band energies (22 atoms, 32 k-points, bands at 1 k-point): 38 s on 16 vCPUs (AMD EPYC).", "Our DFT code, r²SCAN single point with band energies (22 atoms, 108 k-points, bands at 4 k-points): 11 s on 4 vCPUs (AMD EPYC).", "Our DFT code, r²SCAN DFPT Γ-point phonons, permittivity and Born charges with their ground state (22 atoms, 48 k-points, further k-points of its own for the field's response): 25 s on 16 vCPUs (AMD EPYC).", "pydefect, finite-size charge corrections, 12 runs: 2 to 3 s each on 4 vCPUs, summing to 34 s.", "Its runs, timed or not, include those on the perfect crystal, and the semilocal search for the defect's structures."]}}